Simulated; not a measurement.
{"formula": "Sr2CuZrS5", "space_group": "Cmc2_1", "property": "orbital make-up of the electronic states", "method": {"name": "r²SCAN, with Löwdin's projections of the states", "program": "our DFT code", "known_error": "In our tests on 61 crystals, our DFT code and VASP agreed within 0.05 eV on a centre and 1 point on a share nine times in ten, but another choice of orbitals often changes a share by 10 to 60% of itself, and typically moves a centre by 0.1 eV, or by 0.3 for an early metal's d and 0.7 for a metal's p."}, "notes": ["Our DFT code projects the states on free atoms' orbitals, made orthogonal by Löwdin's method, and our own script averages over energy, so counts and shares are approximate.", "A shell's centre is the mean energy of the middle 80% of its filled states, over all its element's atoms, and its marks are the means around their 10% and 90% points. Its count includes its share of the bonds, so a formally empty shell has one too.", "Energies are from the Fermi level, and states are counted down to −12 eV, or −17 for Zr 4d and S 3p. A shell may have gaps between its marks, so its centre is a mean and needn't be a level. Weight in a distant band can pull a mark far out, and the centre too.", "Densities of states are of both spins, and are converged to about 5%, except beside narrow peaks and in dips. Those at the Fermi level are averaged over about 0.1 eV, so beside a steep edge they take in its tail.", "The rest of the states lies in shells that aren't named, such as most elements' outer s, or in no orbital, as between the atoms. Most metals' empty p shells aren't projected on, so their neighbours' counts and shares take in part of that weight.", "The empty d shell of Sr is projected on for the shares, and not for the counts.", "The d shell of Sr is wide enough to take in part of the neighbours' states, so its weight at the Fermi level can be too high."], "structure": {"cell": {"a": 3.849, "b": 17.253, "c": 12.12}, "sites": [["Sr", "4a", 0, 0.1155, 0], ["Sr", "4a", 0, 0.1232, 0.3617], ["Cu", "4a", 0, 0.4413, 0.2513], ["Zr", "4a", 0, 0.1999, 0.6707], ["S", "4a", 0, 0.0474, 0.657], ["S", "4a", 0, 0.296, 0.0273], ["S", "4a", 0, 0.3058, 0.3165], ["S", "4a", 0, 0.3457, 0.6783], ["S", "4a", 0, 0.5002, 0.4146]], "relaxed_in": "r²SCAN", "starting_structure": "a calculated one from the Alexandria database"}, "values": {"filled_shells": {"Cu 3d": {"electrons_per_atom": 9.5, "centre_eV": -2.41, "lower_mark_eV": -3.9, "upper_mark_eV": -0.7}, "Zr 4d": {"electrons_per_atom": 2.6, "centre_eV": null, "lower_mark_eV": null, "upper_mark_eV": -1.6}, "S 3p": {"electrons_per_atom": 5.0, "centre_eV": -2.47, "lower_mark_eV": -4.2, "upper_mark_eV": -0.7}}, "states_at_the_fermi_level_per_eV_per_atom": 0.35, "mean_states_per_eV_per_atom_in_ranges_from_the_fermi_level": {"−1.5 to 0 eV": 0.72, "−0.3 to 0 eV": 0.41, "0 to 0.3 eV": 0.28, "0 to 1.5 eV": 0.11}, "shares_at_the_fermi_level_percent": {"S 3p": 65, "Cu 3d": 27, "Zr 4d": 3, "Sr 4d": 2, "the rest": 3}, "states_at_the_fermi_level_per_eV_per_atom_of_its_element": {"Sr 4d": 0.037, "Cu 3d": 0.85, "Zr 4d": 0.11, "S 3p": 0.41}}, "ground_state": {"method": "r²SCAN", "program": "our DFT code", "energy_above_hull_meV_per_atom": 44, "magnetic_order": "none"}, "notes_on_the_results": {"notes": ["Part of Zr 4d lies far down, among the s bands, which pull its lower mark down to −10.2 eV, and can pull its centre too, which comes out at −3.65 eV, so neither is given as a value.", "Within 1.5 eV of the Fermi level the density of states, per eV and atom and averaged over about 0.1 eV, is highest (1.16) at the lower end of that range. Unaveraged, it is under 0.002, as in a gap or a very light band, from about +0.58 to +0.93 eV."]}, "run_times": {"this_property": ["Our DFT code, r²SCAN single point with density of states, 2 runs (18 atoms, 300 k-points, 1,944-point k-mesh for the density of states): 3.3 to 3.6 min each on 16 vCPUs (AMD EPYC).", "Of these, the runs added for the analysis of the shells (methods run: r²SCAN) used 52 vCPU-minutes.", "Of these, the runs added for the analysis of the Fermi level (methods run: r²SCAN) used 57 vCPU-minutes.", "A calculation may also rest on runs that weren't added for it."]}}